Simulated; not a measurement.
{"formula": "KLiInAs2", "space_group": "C2/m", "property": "orbital make-up of the electronic states", "method": {"name": "r²SCAN+rVV10, with Löwdin's projections of the states", "program": "our DFT code", "known_error": "In our tests on 61 crystals, our DFT code and VASP agreed within 0.05 eV on a centre and 1 point on a share nine times in ten, but another choice of orbitals often changes a share by 10 to 60% of itself, and typically moves a centre by 0.1 eV, or by 0.3 for an early metal's d and 0.7 for a metal's p."}, "notes": ["Our DFT code projects the states on free atoms' orbitals, made orthogonal by Löwdin's method, and our own script averages over energy, so counts and shares are approximate.", "A shell's centre is the mean energy of the middle 80% of its filled states, over all its element's atoms, and its marks are the means around their 10% and 90% points. Its count includes its share of the bonds, so a formally empty shell has one too.", "Energies are from the valence-band top, and states are counted down to −17 eV. A shell may have gaps between its marks, so its centre is a mean and needn't be a level. Weight in a distant band can pull a mark far out, and the centre too.", "The shares of the highest filled and the lowest empty state are means over any states that are degenerate with them. Those within 0.3 eV can differ, since a flatter band nearby can outweigh that state.", "The rest of the states lies in shells that aren't named, such as most elements' outer s, or in no orbital, as between the atoms. Most metals' empty p shells aren't projected on, so their neighbours' counts and shares take in part of that weight.", "These states are calculated without spin–orbit coupling, which would split In 5p."], "caution": "The crystal's structure or ground state is in some doubt; see the notes after the results.", "values": {"filled_shells": {"K 3p": {"electrons_per_atom": 6.0, "centre_eV": -14.57, "lower_mark_eV": -14.7, "upper_mark_eV": -14.5}, "In 5s": {"electrons_per_atom": 1.1, "centre_eV": -6.02, "lower_mark_eV": -11.0, "upper_mark_eV": -3.6}, "In 5p": {"electrons_per_atom": 1.8, "centre_eV": null, "lower_mark_eV": null, "upper_mark_eV": -1.2}, "As 4s": {"electrons_per_atom": 1.6, "centre_eV": -10.35, "lower_mark_eV": -12.1, "upper_mark_eV": -6.5}, "As 4p": {"electrons_per_atom": 4.0, "centre_eV": -2.22, "lower_mark_eV": -5.1, "upper_mark_eV": -0.7}}, "shares_within_0.3_eV_of_the_valence_band_top_percent": {"As 4p": 94, "In 5p": 2, "In 5s": 1, "As 4s": 1, "the rest": 4}, "shares_within_0.3_eV_of_the_conduction_band_bottom_percent": {"As 4p": 31, "In 5s": 22, "As 4s": 18, "In 5p": 13, "the rest": 16}, "shares_of_the_highest_filled_state_percent": {"As 4p": 96, "the rest": 3}, "shares_of_the_lowest_empty_state_percent": {"In 5s": 27, "As 4p": 24, "As 4s": 21, "In 5p": 11, "the rest": 17}}, "structure": {"cell": {"a": 13.698, "b": 4.539, "c": 8.642, "beta": 112.3}, "sites": [["K", "4i", 0.2062, 0, 0.1521], ["Li", "4i", 0.3495, 0, 0.5666], ["In", "4i", 0.0127, 0, 0.7025], ["As", "4i", 0.1598, 0, 0.5778], ["As", "4i", 0.4553, 0, 0.1021]], "relaxed_in": "r²SCAN+rVV10", "starting_structure": "a calculated one from the Alexandria database"}, "ground_state": {"method": "r²SCAN+rVV10", "program": "our DFT code", "energy_above_hull_meV_per_atom": 39, "magnetic_order": "none"}, "notes_on_the_results": {"notes": ["Part of In 5p lies far down, among the s bands, which pull its lower mark down to −10.8 eV, and can pull its centre too, which comes out at −4.28 eV, so neither is given as a value.", "The highest energy at which K 3p holds most of the states is −14.46 eV, and the next band begins 2.15 eV above that.", "The remaining notes are on the crystal's structure and ground state.", "In r²SCAN+rVV10, a gap as narrow as this crystal's is often half the real one, or less."]}, "run_times": {"this_property": ["Our DFT code, r²SCAN+rVV10 single point with density of states (10 atoms, 196 k-points, 1,183-point k-mesh for the density of states): 45 s on 16 vCPUs (Intel Xeon)."]}}